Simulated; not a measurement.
{"formula": "LaSiBO5", "space_group": "P3_1", "property": "point defect", "of": {"defect": "Ge on B's site"}, "method": {"name": "r²SCAN supercell at one k-point, searched from several starting structures in PBEsol, relaxed in VASP, given its energies by single points in our DFT code, corrected for its size, and set against HSE06's band edges", "program": "VASP 6.6.1 for the supercells' structures, with our DFT code for their energies, our DFT code for the band edges and the permittivity, and pydefect 0.10.1 for the correction", "known_error": "Twenty donors' levels were 0.15 eV from measured ones on average, but the seven deeper than 0.1 eV were 0.4 off and the worst 1.4; formation energies were 0.5 eV off for Schottky and Frenkel pairs, nearly all in halides, and a like calculation of neutral oxygen vacancies was 0.8 eV off. All those tests but the oxygen vacancies' had VASP's energies for the supercells, and not our DFT code's. The cells weren't relaxed again in our DFT code, which would usually change the energies only slightly. A capture's relaxation and emission peak are more sensitive to that."}, "notes": ["Charges from +1 to −1 were calculated, in a supercell of 72 atoms whose images lie 9.6 Å apart. There, at one mean-value k-point, away from Γ, VASP relaxed eleven defect structures with PBEsol, and then, with r²SCAN, the best at each charge that the defect held. A relaxation stops, often at its first step in the second functional, once it is predicted to gain under 4 meV more in the first or 8 meV in the second, and that gain is counted. One that runs out of steps may have up to 50 meV left. The size correction (after Kumagai and Oba) uses a static permittivity of 10.4 to 11.8 by axis.", "The remaining notes are on the crystal's structure and ground state.", "The gap in r²SCAN is typically 20 to 30% too narrow, by our tests."], "caution": "Some of these results are doubtful; see the notes after them.", "values": {"host_band_gap_eV": 7.18, "stable_charges": [1, -1], "transition_levels": [{"charges": "+1/-1", "above_valence_band_eV": 3.74, "below_conduction_band_eV": 3.44}], "formation_energy_with_fermi_level_at_valence_band_top_eV": {"+1": -1.84, "0": 2.2, "-1": 5.63}, "formation_energy_with_fermi_level_in_mid_gap_eV": 1.75, "growth_for_these_energies": {"favours_the_defect": "most", "chemical_potentials_from_elements_at_0_K_eV": {"Ge": 0.0, "B": -2.7}, "in_equilibrium_with": ["elemental Ge", "solid GeO₂ from the Materials Project", "solid La₂Si₂O₇ from the Materials Project"]}, "capture_of_a_carrier": {"charge_before": 0, "captures": "electron", "zero_phonon_line_eV": 3.75, "relaxation_energy_eV": null, "mean_phonon_energy_meV": null, "huang_rhys_factor": null, "classical_barrier_to_nonradiative_capture_eV": null, "emission_peak_if_radiative_eV": null, "emission_width_at_300_K_eV": null}}, "structure": {"cell": {"a": 6.89, "c": 6.738}, "sites": [["La", "3a", -0.0008, 0.4093, 0], ["Si", "3a", -0.002, 0.4135, 0.5016], ["B", "3a", 0.1011, 0.1133, 0.3123], ["O", "3a", -0.0513, 0.9476, 0.4518], ["O", "3a", 0.1348, 0.6068, 0.6611], ["O", "3a", 0.1532, 0.3465, 0.361], ["O", "3a", 0.3324, 0.1414, 0.3137], ["O", "3a", 0.5458, 0.3987, 0.6716]], "relaxed_in": "r²SCAN", "starting_structure": "a measured one from the Crystallography Open Database"}, "ground_state": {"method": "r²SCAN", "program": "our DFT code", "energy_above_hull_meV_per_atom": 0, "magnetic_order": "none"}, "notes_on_the_results": {"notes": ["Aligned by the mean electrostatic potential, HSE06's valence-band top lies 0.86 eV below r²SCAN's, and its conduction-band bottom 1.05 eV above r²SCAN's, whose gap is 5.28 eV with the supercell's settings. Unless it is said below, a deep level stays put while those edges move, so its depth changes by that edge's shift.", "The formation energies and levels are from single points in our DFT code with r²SCAN, at the same k-point, on the structures that VASP relaxed: the perfect cell's and the defect's at charges of +1, 0 and −1. The elements' energies are our DFT code's too, as the chemical potentials are. The structures, the spins, the orbitals that decide which states count and the relaxation that follows a capture are VASP's. So are r²SCAN's own gap and band edges above.", "The level (+1/−1) takes more than one electron at once (negative U), and there the charge 0 lies 0.30 eV higher.", "At a charge of +1, it has 4 O at 1.73 to 1.76 Å, where B had 4 O at 1.44 to 1.51 Å. At a charge of −1, it has 4 O at 1.86 to 2.20 Å, where B had 4 O at 1.44 to 1.51 Å, and lies 0.7 Å off the site, and 3 O atoms have moved 0.7 to 0.8 Å away from the defect's site.", "At a charge of 0 the defect can capture an electron from the conduction-band bottom, which frees 3.75 eV. The energy that the atoms then give to phonons is too sensitive to the small forces that were left on the initial structure, so it isn't given, and nor is what follows from it. Any error in HSE06's gap passes into these energies. This capture is at the level (0/−1), 3.43 eV above the valence-band top and 3.75 eV below the conduction-band bottom. That isn't among the levels above, since the state at a charge of 0 misses being stable by 0.30 eV where it comes nearest. In that state, with one unpaired electron and 81% of the atoms' spin on one Ge and two O, it has 4 O at 1.80 to 1.91 Å, where B had 4 O at 1.44 to 1.51 Å, and lies 0.4 Å off the site.", "Much of the conduction-band bottom lies on La, whose 4f levels r²SCAN misplaces, so the defect's levels are less sure than usual.", "O₂ is taken as no richer than at 1000 K and 1 bar, and all else is at 0 K. With the Fermi level less than 1.84 eV above the valence-band top, or less than 1.54 eV below the conduction-band bottom, its energy is below zero, so it would form until it had pushed the Fermi level back. The supercell's shape and volume were held, and the strain around this Ge reaches its images, so the formation energies may be too high or too low.", "Only the nearest neighbours are listed, so longer bonds may be left out. HSE06 often makes so wide a gap too narrow, by a few tenths of an eV or, in the widest, by over 2 eV, so levels may lie further from one edge or both than is given, and one just inside the true gap may be missed. The edges' error also passes into the formation energies of charged states, and of those with a shallow or localised carrier.", "The remaining notes are on the crystal's structure and ground state.", "The crystal's relaxation moved far from the starting structure."]}, "run_times": {"this_property": ["Our DFT code, r²SCAN single point (24 atoms, 4×4×4 k-mesh): 14 s on 4 vCPUs (AMD EPYC).", "Our DFT code, HSE06 single point with band energies (24 atoms, 18 k-points, bands at 6 k-points): 1.7 min on 16 vCPUs (AMD EPYC).", "Our DFT code, r²SCAN single point with band energies (24 atoms, 81 k-points, bands at 4 k-points): 20 s on 4 vCPUs (AMD EPYC).", "Our DFT code, r²SCAN DFPT Γ-point phonons, permittivity and Born charges with their ground state (24 atoms, 4×4×4 k-mesh, further k-points of its own for the field's response): 64 s on 16 vCPUs (AMD EPYC).", "pydefect, finite-size charge corrections, 12 runs: 2 s each on 4 vCPUs, summing to 24 s.", "Our DFT code, r²SCAN single point, 4 runs (72 atoms, 1 k-point): from 16 s to 33 s (spin-polarised) on 4 vCPUs (Intel Xeon), summing to 90 s.", "Its runs, timed or not, include those on the perfect crystal, and any on an element, but not those behind its hull of competing phases."]}}